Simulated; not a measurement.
{"material": "amorphous SiO₂/largely crystalline HfO₂ with an oxide layer of 75% Rb and 25% U", "family": "dipole layers between amorphous silica and largely crystalline hafnia", "design": {"dopant": "Rb", "codopant": "U", "share": 25}, "added_cations_1e14_per_cm2": {"Rb": 5.44, "U": 1.81}, "method": "Learned potentials made this structure. NEP89 quenched the two films, and PET-MAD relaxed them, and then, with every mass set to 25 u, melted the middle of the stack at 5000 K, held it at 3200 K for 4.5 ps, cooled it to 1400 K in 9 ps and then to 100 K, and relaxed it. r²SCAN at 500 eV (PAW, Γ point, dipole correction) then relaxed it for up to 12 steps, towards 0.12 eV/Å. Atoms tagged 0 stayed where the potentials put them, and those tagged 2 moved as one body. The undoped stacks' and crystalline oxides' values were calculated beforehand in the DFT code, with the same PAW files. A threshold shift is the vacuum step of a blank, which is the same stack with a layer of HfO₂, less this stack's.", "check_against_measurements": "This method missed its check: for six elements, differences between mean shifts were 0.32 V off, where 0.25 was allowed and predicting no change gives 0.44. That supports a large change's direction, and not its size. The other quantities are unchecked. No measured shift was compared for Rb. No measured shift was compared for U.", "limits": "There is no silicon channel, gate metal or fixed charge, and the layer was put at the interface by hand. The potentials have no explicit long-range electrostatics. PET-MAD's energies favour large dipoles more than r²SCAN's do, so it probably exaggerates differences between layers. The slab's free faces can set its gap. The melt's height is fixed by an assumed volume for each oxide, which the added thickness mostly repeats.", "note": "This is one small glass. Its step scatters from glass to glass by 0.6 to 1.2 V, depending on the layer, so only the mean of many is a prediction. A state's shares are as the DFT code divides it among the atoms, and another division would give other shares.", "zero_of_the_shifts": "The blank only adds HfO₂ to HfO₂, which should shift nothing, yet its vacuum step lies 0.26 ± 0.05 V from that of the stack with no layer, for an unknown cause. So the zero of these shifts is unsure by about that much, and those from the blank were mostly more negative than the measured ones.", "threshold_shift_of_all_cells_V": {"mean": -1.321, "standard_error": 0.109, "cells": 113, "mean_from_the_stack_with_no_layer": -1.048}, "r2SCAN": {"vacuum_step_hafnia_less_silica_eV": 1.622, "slab_gap_eV": 1.561, "highest_filled_state_shares": {"O": 0.92, "Si": 0.0, "Hf": 0.04, "Rb": 0.0, "U": 0.03}, "lowest_empty_state_shares": {"O": 0.09, "Si": 0.0, "Hf": 0.0, "Rb": 0.0, "U": 0.9}, "threshold_shift_V": -3.625, "largest_force_left_eV_per_angstrom": 0.104, "dopants": {"Rb": {"effective_coordination_number": 6.7, "oxygen_bond_angstrom": 2.941, "share_of_its_oxygens_on_Si": 0.74, "share_of_its_oxygens_on_Hf": 0.39}, "U": {"effective_coordination_number": 3.68, "oxygen_bond_angstrom": 1.948, "share_of_its_oxygens_on_Si": 0.0, "share_of_its_oxygens_on_Hf": 0.75}}, "Si_O_Si_bridges": 42, "oxygens_on_one_Si": 12, "O_O_bonds": 0}, "structure_from_the_learned_potentials": {"cell_angstrom": [10.5, 10.5, 30.0], "elements": "O O Si O Si Si Si O O O O Si O O O O O O O Si O Si O Si O Si Si O O Si O Si O O O O O Si O O Si O Si Si O O Si O O O O Si Si O O O Si O Si O O O O O O O O Si O Si Si O Hf O O Hf O Hf O O Hf O Hf O O O O O Hf Hf O O Hf O O O O Hf O O Hf O O O O O O O Hf Hf O O O O Hf O Hf O Hf Hf O O Hf Hf Hf O O Hf O O Hf O Hf O O O O Hf O Hf O O O O Rb Rb Rb U O O O O U O O Rb O O O Rb Rb", "tags": "01110001101101101001010101101101101111000100010111111011000110001001110122111111122221211221121121211211112212212122222112221121222221112211212111111111111111111", "positions_angstrom": [[1.367, 3.552, 9.07], [10.009, 3.644, 10.885], [6.804, 4.939, 9.659], [3.499, 5.01, 11.696], [2.68, 0.043, 7.274], [1.785, 3.06, 7.573], [7.221, 2.867, 5.958], [7.806, 0.574, 14.329], [2.427, 7.384, 12.271], [1.906, 1.447, 7.506], [7.102, 0.751, 11.548], [4.952, 8.487, 12.029], [5.672, 4.278, 8.662], [3.308, 3.118, 13.476], [6.484, 8.825, 11.427], [3.459, 10.0, 8.62], [5.923, 7.054, 17.185], [0.466, 3.497, 6.648], [2.461, 7.602, 8.6], [4.869, 3.196, 14.009], [6.526, 1.433, 5.557], [1.097, 6.47, 15.987], [8.234, 2.994, 7.31], [7.487, 9.903, 10.692], [9.153, 5.465, 6.58], [5.002, 5.545, 12.096], [7.357, 0.471, 16.011], [6.089, 9.77, 6.791], [9.07, 9.719, 10.986], [7.268, 1.438, 13.063], [8.081, 5.749, 8.899], [0.132, 10.156, 10.674], [1.555, 9.976, 14.574], [5.876, 3.805, 6.171], [0.685, 8.007, 16.45], [1.131, 9.91, 11.861], [5.861, 5.751, 10.71], [0.723, 2.745, 10.36], [10.291, 7.312, 7.894], [7.688, 7.738, 7.369], [4.943, 3.433, 7.482], [4.772, 6.962, 21.097], [8.811, 6.591, 7.701], [9.366, 3.856, 6.428], [3.839, 0.305, 6.127], [3.987, 8.498, 10.704], [5.399, 0.698, 6.523], [1.914, 2.876, 11.438], [10.46, 7.318, 13.129], [5.513, 4.539, 13.272], [10.278, 5.708, 15.182], [10.406, 5.783, 13.549], [8.706, 3.843, 11.83], [5.242, 8.067, 8.581], [7.536, 3.936, 10.705], [0.248, 1.228, 10.145], [3.756, 8.474, 9.152], [8.5, 3.417, 5.039], [6.584, 8.789, 7.958], [5.769, 2.006, 13.335], [1.135, 4.783, 13.032], [1.533, 9.385, 6.978], [3.312, 3.668, 7.271], [7.314, 9.8, 9.007], [8.36, 2.63, 12.823], [0.505, 9.265, 9.371], [5.182, 1.82, 7.714], [1.81, 8.817, 17.398], [9.063, 5.134, 12.77], [2.442, 4.027, 12.47], [1.046, 8.33, 8.157], [3.252, 8.818, 16.63], [8.414, 9.699, 23.427], [4.916, 0.635, 24.954], [5.039, 4.348, 21.238], [1.136, 0.192, 19.644], [8.322, 9.143, 21.195], [3.258, 3.281, 20.718], [8.434, 3.842, 21.246], [6.523, 9.335, 19.117], [5.131, 8.896, 17.319], [10.161, 5.567, 23.145], [1.41, 4.448, 23.431], [3.164, 0.311, 23.142], [3.162, 5.558, 23.136], [1.564, 6.962, 21.048], [10.164, 0.316, 23.134], [1.653, 1.9, 20.567], [1.199, 5.695, 19.357], [6.664, 7.034, 24.527], [1.412, 0.633, 24.955], [8.45, 0.107, 17.191], [5.309, 2.683, 17.459], [1.409, 3.075, 24.905], [3.179, 5.059, 19.558], [5.082, 0.572, 17.732], [4.909, 3.077, 24.909], [6.415, 8.125, 20.851], [3.162, 3.033, 22.949], [6.432, 9.641, 15.909], [6.585, 3.087, 20.82], [8.411, 5.887, 24.961], [1.356, 10.362, 17.657], [1.407, 4.306, 21.318], [4.33, 7.844, 18.936], [9.76, 1.318, 19.817], [10.162, 8.29, 22.948], [6.663, 8.288, 22.944], [4.904, 0.52, 19.785], [10.164, 7.037, 24.533], [4.913, 5.885, 24.95], [4.979, 9.531, 21.302], [10.164, 3.04, 22.947], [6.882, 6.529, 19.667], [3.164, 7.032, 24.524], [3.163, 8.284, 22.94], [10.164, 1.783, 24.529], [6.665, 0.316, 23.137], [6.664, 1.781, 24.532], [10.333, 3.052, 20.745], [4.223, 9.432, 13.067], [8.414, 0.634, 24.955], [1.413, 9.698, 23.426], [3.163, 1.782, 24.533], [10.277, 8.043, 20.846], [3.122, 10.116, 19.7], [8.412, 8.329, 24.9], [3.147, 8.186, 20.652], [4.912, 8.326, 24.898], [8.415, 3.075, 24.903], [4.912, 4.444, 23.43], [6.664, 5.563, 23.139], [8.413, 4.45, 23.432], [4.812, 1.879, 21.221], [3.906, 2.401, 18.943], [1.286, 9.497, 21.299], [1.415, 8.327, 24.899], [4.914, 9.698, 23.426], [6.968, 1.309, 19.926], [8.328, 10.466, 19.222], [1.415, 5.886, 24.956], [9.861, 6.515, 19.73], [6.658, 3.036, 22.952], [0.163, 3.975, 19.075], [3.925, 1.007, 11.248], [8.616, 7.498, 17.517], [7.694, 7.967, 14.053], [5.169, 5.825, 18.887], [4.657, 3.03, 15.556], [1.33, 5.581, 17.279], [1.789, 7.952, 18.805], [6.43, 3.774, 18.85], [1.979, 8.573, 13.538], [5.131, 7.024, 12.721], [10.008, 9.326, 19.302], [0.694, 6.303, 10.53], [6.936, 1.992, 16.375], [4.582, 4.719, 17.425], [2.176, 6.712, 14.821], [8.828, 3.907, 17.197], [1.946, 2.125, 16.246]]}, "structure_after_r2SCAN": {"cell_angstrom": [10.5, 10.5, 30.0], "elements": "O O Si O Si Si Si O O O O Si O O O O O O O Si O Si O Si O Si Si O O Si O Si O O O O O Si O O Si O Si Si O O Si O O O O Si Si O O O Si O Si O O O O O O O O Si O Si Si O Hf O O Hf O Hf O O Hf O Hf O O O O O Hf Hf O O Hf O O O O Hf O O Hf O O O O O O O Hf Hf O O O O Hf O Hf O Hf Hf O O Hf Hf Hf O O Hf O O Hf O Hf O O O O Hf O Hf O O O O Rb Rb Rb U O O O O U O O Rb O O O Rb Rb", "tags": "01110001101101101001010101101101101111000100010111111011000110001001110122111111122221211221121121211211112212212122222112221121222221112211212111111111111111111", "positions_angstrom": [[1.367, 3.552, 9.07], [9.996, 3.684, 10.814], [6.8, 4.956, 9.664], [3.497, 5.027, 11.622], [2.68, 0.043, 7.274], [1.785, 3.06, 7.573], [7.221, 2.867, 5.958], [7.932, 0.514, 14.138], [2.458, 7.483, 12.241], [1.906, 1.447, 7.506], [7.135, 0.788, 11.438], [4.98, 8.516, 12.023], [5.672, 4.278, 8.662], [3.364, 3.126, 13.382], [6.513, 8.824, 11.415], [3.459, 10.0, 8.62], [6.156, 7.078, 16.981], [0.466, 3.497, 6.648], [2.461, 7.602, 8.6], [4.924, 3.181, 13.915], [6.526, 1.433, 5.557], [1.303, 6.434, 15.854], [8.234, 2.994, 7.31], [7.511, 9.899, 10.686], [9.153, 5.465, 6.58], [4.989, 5.569, 12.051], [7.538, 0.444, 15.833], [6.089, 9.77, 6.791], [9.091, 9.699, 10.964], [7.33, 1.434, 12.967], [8.081, 5.749, 8.899], [0.142, 10.168, 10.681], [1.632, 10.064, 14.505], [5.876, 3.805, 6.171], [0.944, 8.012, 16.214], [1.166, 9.942, 11.842], [5.846, 5.802, 10.662], [0.706, 2.749, 10.356], [10.291, 7.312, 7.894], [7.688, 7.738, 7.369], [4.943, 3.433, 7.482], [4.993, 7.034, 20.979], [8.811, 6.591, 7.701], [9.366, 3.856, 6.428], [3.839, 0.305, 6.127], [4.015, 8.541, 10.691], [5.399, 0.698, 6.523], [1.909, 2.868, 11.412], [10.477, 7.332, 13.099], [5.544, 4.545, 13.184], [10.407, 5.691, 15.141], [10.453, 5.801, 13.515], [8.725, 3.874, 11.81], [5.242, 8.067, 8.581], [7.519, 3.969, 10.716], [0.228, 1.236, 10.118], [3.756, 8.474, 9.152], [8.5, 3.417, 5.039], [6.584, 8.789, 7.958], [5.829, 2.011, 13.221], [1.138, 4.784, 12.931], [1.533, 9.385, 6.978], [3.312, 3.668, 7.271], [7.314, 9.8, 9.007], [8.418, 2.631, 12.759], [0.505, 9.265, 9.371], [5.182, 1.82, 7.714], [2.05, 8.841, 17.203], [9.087, 5.153, 12.751], [2.461, 4.034, 12.42], [1.046, 8.33, 8.157], [3.477, 8.792, 16.416], [8.649, 9.801, 23.211], [5.151, 0.736, 24.738], [5.294, 4.421, 20.975], [1.381, 0.227, 19.419], [8.547, 9.229, 20.96], [3.494, 3.337, 20.527], [8.676, 3.884, 21.014], [6.741, 9.349, 18.915], [5.35, 8.922, 17.181], [10.396, 5.669, 22.93], [1.644, 4.55, 23.215], [3.399, 0.413, 22.927], [3.397, 5.66, 22.92], [1.792, 7.022, 20.876], [10.399, 0.418, 22.919], [1.898, 1.953, 20.32], [1.416, 5.725, 19.236], [6.898, 7.136, 24.312], [1.646, 0.735, 24.74], [8.63, 0.112, 17.006], [5.551, 2.677, 17.284], [1.644, 3.177, 24.689], [3.404, 5.092, 19.334], [5.326, 0.585, 17.551], [5.143, 3.178, 24.693], [6.62, 8.154, 20.664], [3.396, 3.134, 22.733], [6.607, 9.621, 15.724], [6.834, 3.137, 20.622], [8.645, 5.988, 24.746], [1.6, 10.387, 17.436], [1.63, 4.372, 21.083], [4.565, 7.813, 18.764], [9.992, 1.362, 19.583], [10.397, 8.392, 22.732], [6.897, 8.39, 22.728], [5.127, 0.574, 19.616], [10.398, 7.139, 24.317], [5.148, 5.987, 24.734], [5.213, 9.602, 21.095], [10.399, 3.142, 22.732], [7.111, 6.547, 19.498], [3.398, 7.133, 24.308], [3.398, 8.386, 22.724], [10.399, 1.885, 24.313], [6.899, 0.417, 22.921], [6.898, 1.883, 24.317], [10.56, 3.074, 20.546], [4.275, 9.482, 13.046], [8.649, 0.735, 24.739], [1.648, 9.8, 23.21], [3.398, 1.883, 24.317], [10.51, 8.116, 20.655], [3.37, 10.126, 19.457], [8.647, 8.43, 24.685], [3.38, 8.233, 20.485], [5.147, 8.428, 24.682], [8.65, 3.177, 24.687], [5.147, 4.545, 23.214], [6.898, 5.665, 22.923], [8.648, 4.552, 23.217], [5.045, 1.946, 21.035], [4.147, 2.433, 18.753], [1.527, 9.566, 21.079], [1.65, 8.429, 24.683], [5.149, 9.799, 23.211], [7.189, 1.36, 19.702], [8.55, 10.484, 19.064], [1.65, 5.988, 24.741], [10.09, 6.565, 19.571], [6.893, 3.138, 22.736], [0.38, 4.0, 18.872], [3.906, 1.006, 11.293], [8.865, 7.514, 17.372], [7.594, 7.678, 14.138], [5.419, 5.824, 18.674], [4.727, 2.979, 15.446], [1.577, 5.573, 17.14], [2.008, 7.975, 18.603], [6.682, 3.804, 18.627], [2.039, 8.613, 13.571], [5.119, 7.038, 12.684], [10.25, 9.367, 19.086], [0.684, 6.375, 10.575], [7.114, 1.987, 16.114], [4.845, 4.726, 17.203], [2.329, 6.574, 14.633], [9.033, 3.828, 17.024], [2.066, 2.688, 16.651]]}, "run_times": ["melt and quench of 2 cells with the learned potential PET-MAD, 64 runs (161 atoms): 2,244 to 7,553 s each on 4 vCPUs (AMD EPYC, Intel Xeon).", "r²SCAN relaxation, 122 runs (161 atoms): 326 to 2,683 s each on 16 vCPUs (AMD EPYC, Intel Xeon).", "HSE06 single point, 2 runs (161 atoms): 611 to 837 s each on 16 vCPUs (AMD EPYC)."]}